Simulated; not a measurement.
{"formula": "ZnCo4O8", "space_group": "C2/m", "property": "electric field gradients and quadrupole couplings", "method": {"name": "r²SCAN+U (U = 2.3 eV on Co)", "program": "dft", "known_error": "In our tests on 74 crystals, none a known magnet or with a U, 83 quadrupole couplings lay typically 10% from the measured ones, but small ones can be far off, and in four salts with nearly degenerate d orbitals Fe's Mössbauer splittings were mostly 1.6 to 3 times too large."}, "notes": ["The gradients are for atoms at rest. Vzz is the tensor's principal value of largest size. A coupling is the size of eQVzz/h, for the isotope's tabulated quadrupole moment Q (Stone, IAEA, INDC(NDS)-0833, 2021). A site's number counts its element's sites in the structure's order.", "The gradients are those of the magnetic state, whose order, uneven filling of the orbitals or slight distortion can give a site a gradient or an asymmetry that the structure's symmetry forbids. Where it makes a site's atoms differ, the largest is given. An NQR line leaves out the hyperfine field of that order, which would split it.", "The remaining notes are on the crystal's structure and ground state.", "In our tests on oxides, the gap in r²SCAN with a U missed measured ones by 0.5 eV on average, and was about as often too wide as too narrow.", "r²SCAN+U can choose the wrong magnetic order, or give one to a crystal that really has none.", "With a U, an order of the d orbitals can distort a crystal far more than it really does."], "caution": "Some of these results are doubtful; see the notes after them.", "structure": {"cell": {"a": 9.703, "b": 5.598, "c": 5.787, "beta": 122.82}, "sites": [["Zn", "2a", 0, 0, 0], ["Co", "2c", 0, 0, 0.5], ["Co", "2d", 0, 0.5, 0.5], ["Co", "4f", 0.25, 0.25, 0.5], ["O", "4i", 0.2317, 0, 0.6914], ["O", "4i", 0.2634, 0, 0.2953], ["O", "8j", 0.0216, 0.2446, 0.2958]], "relaxed_in": "r²SCAN+U (U = 2.3 eV on Co)", "starting_structure": "a calculated one from the Alexandria database"}, "values": {"sites": {"Zn": {"Vzz_1e21_V_per_m2": 2.56, "asymmetry": 0.64, "isotope": "67Zn", "quadrupole_coupling_size_MHz": 7.56, "highest_NQR_line_MHz": 2.12}, "Co1": {"Vzz_1e21_V_per_m2": -1.6, "asymmetry": 0.2, "Vzz_axis": "at 58° to its shortest bond (to O)", "isotope": "59Co", "quadrupole_coupling_size_MHz": 16.3, "highest_NQR_line_MHz": 3.48}, "Co2": {"Vzz_1e21_V_per_m2": -0.8, "asymmetry": 0.25, "Vzz_axis": "along a", "isotope": "59Co", "quadrupole_coupling_size_MHz": 8.14, "highest_NQR_line_MHz": 1.73}, "Co3": {"Vzz_1e21_V_per_m2": -13.7, "asymmetry": 0.81, "Vzz_axis": "at 77° to its shortest bond (to O)", "isotope": "59Co", "quadrupole_coupling_size_MHz": 139, "highest_NQR_line_MHz": 27.8}, "O1": {"Vzz_1e21_V_per_m2": -3.14, "asymmetry": 0.83, "isotope": "17O", "quadrupole_coupling_size_MHz": 1.95, "highest_NQR_line_MHz": 0.529}, "O2": {"Vzz_1e21_V_per_m2": -2.02, "asymmetry": 0.65, "isotope": "17O", "quadrupole_coupling_size_MHz": 1.25, "highest_NQR_line_MHz": 0.351}, "O3": {"Vzz_1e21_V_per_m2": -3.32, "asymmetry": 0.39, "isotope": "17O", "quadrupole_coupling_size_MHz": 2.06, "highest_NQR_line_MHz": 0.6}}}, "ground_state": {"method": "r²SCAN+U", "program": "dft", "energy_above_hull_meV_per_atom": 152, "magnetic_order": "antiferromagnetic"}, "notes_on_the_results": {"notes": ["By Löwdin's projections, Co1's d orbitals hold 7.29 electrons, and dxy + dx²−y² − (dxz + dyz)/2 − dz² is −0.13, with z along the axis of Vzz; Co2's d orbitals hold 7.21 electrons, and dxy + dx²−y² − (dxz + dyz)/2 − dz² is 0.00, with z along the axis of Vzz; Co3's d orbitals hold 7.09 electrons, and dxy + dx²−y² − (dxz + dyz)/2 − dz² is −0.46, with z along the axis of Vzz. These counts move charge from anions to cations, so they compare only between sites with like neighbours, and to about 0.03 electron. A positive imbalance makes Vzz more positive, but uneven p orbitals, which aren't counted, often outweigh it.", "Where the asymmetry is near 1, Vzz's sign and axis say little.", "The remaining notes are on the crystal's structure and ground state.", "The crystal's relaxation began in space group R-3m with 13 atoms in the primitive cell, and didn't keep that symmetry.", "Learned potentials relaxed some other structures of this formula and put them higher, and DFT didn't calculate them, so one may still be lower.", "The electrons with a U may settle in several states, and this is the lowest that a search found in this cell."]}, "run_times": {"this_property": ["r²SCAN+U single point with electric field gradients (13 atoms, 7×7×7 k-mesh, spin-polarised): 84 s on 16 vCPUs (AMD EPYC).", "r²SCAN+U single point (13 atoms, 7×7×7 k-mesh, spin-polarised): 91 s on 16 vCPUs (AMD EPYC).", "Together these used 47 vCPU-minutes."]}}